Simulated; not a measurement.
{"material": "amorphous SiO₂/largely crystalline HfO₂ with an oxide layer of 50% Dy and 50% Ga", "family": "dipole layers between amorphous silica and largely crystalline hafnia", "design": {"dopant": "Ga", "codopant": "Dy", "share": 50}, "added_cations_1e14_per_cm2": {"Dy": 3.63, "Ga": 3.63}, "method": "Learned potentials made this structure. NEP89 quenched the two films, and PET-MAD relaxed them, and then, with every mass set to 25 u, melted the middle of the stack at 5000 K, held it at 3200 K for 4.5 ps, cooled it to 1400 K in 9 ps and then to 100 K, and relaxed it. r²SCAN in our DFT code at 500 eV (PAW, Γ point, dipole correction) then relaxed it for up to 12 steps, towards 0.12 eV/Å. Atoms tagged 0 stayed where the potentials put them, and those tagged 2 moved as one body. The undoped stacks' and crystalline oxides' values were calculated beforehand in our DFT code, with the same PAW files. A threshold shift is the vacuum step of a blank, which is the same stack with a layer of HfO₂, less this stack's. The learned potential is poor for open 4f shells, so it melted Y in place of Dy, and only the DFT relaxation tells the two apart. There Dy is trivalent, with its 4f electrons held in the core, so their levels are left out of the gap.", "check_against_measurements": "This method missed its check: for six elements, differences between mean shifts were 0.32 V off, where 0.25 was allowed and predicting no change gives 0.44. That supports a large change's direction, and not its size. The other quantities are unchecked. Measured with Dy alone, in other stacks: about −0.25 V from a 1 nm cap, of which an unknown share reached the interface (Van Elshocht et al., Journal of Vacuum Science and Technology B 27, 209, 2009). No measured shift was compared for Ga.", "limits": "There is no silicon channel, gate metal or fixed charge, and the layer was put at the interface by hand. The potentials have no explicit long-range electrostatics. PET-MAD's energies favour large dipoles more than r²SCAN's do, so it probably exaggerates differences between layers. The slab's free faces can set its gap. The melt's height is fixed by an assumed volume for each oxide, which the added thickness mostly repeats.", "note": "This is one small glass. Its step scatters from glass to glass by 0.6 to 1.2 V, depending on the layer, so only the mean of many is a prediction. A state's shares are as our DFT code divides it among the atoms, and another division would give other shares.", "caution": "Some of these results are doubtful; see the notes after them.", "zero_of_the_shifts": "The blank only adds HfO₂ to HfO₂, which should shift nothing, yet its vacuum step lies 0.26 ± 0.05 V from that of the stack with no layer, for an unknown cause. So the zero of these shifts is unsure by about that much, and those from the blank were mostly more negative than the measured ones. This layer's mean shift is negative from the blank and positive from the stack with no layer, so the calculation doesn't show which way it moves a threshold.", "threshold_shift_of_all_cells_V": {"mean": -0.204, "standard_error": 0.069, "cells": 127, "mean_from_the_stack_with_no_layer": 0.061}, "r2SCAN": {"vacuum_step_hafnia_less_silica_eV": -0.766, "slab_gap_eV": 4.028, "highest_filled_state_shares": {"O": 0.95, "Si": 0.0, "Hf": 0.05, "Ga": 0.0, "Dy": 0.0}, "lowest_empty_state_shares": {"O": 0.5, "Si": 0.01, "Hf": 0.4, "Ga": 0.07, "Dy": 0.02}, "threshold_shift_V": -1.095, "largest_force_left_eV_per_angstrom": 0.103, "dopants": {"Dy": {"effective_coordination_number": 5.4, "oxygen_bond_angstrom": 2.292, "share_of_its_oxygens_on_Si": 0.33, "share_of_its_oxygens_on_Hf": 0.67}, "Ga": {"effective_coordination_number": 3.9, "oxygen_bond_angstrom": 1.836, "share_of_its_oxygens_on_Si": 0.25, "share_of_its_oxygens_on_Hf": 0.62}}, "Si_O_Si_bridges": 43, "oxygens_on_one_Si": 10, "O_O_bonds": 0}, "structure_from_the_learned_potentials": {"cell_angstrom": [10.5, 10.5, 29.0], "elements": "O O O O Si O Si O O O O O Si O O Si Si Si O Si Si O O O Si O Si O O Si O O O Si O O O O O Si Si O O Si O O O O O Si Si O O O O O O Si Si O Si O O O Si Si O O Si O O Si O Hf Hf O O O O O O O O O O O O Hf O O Hf Hf O O O Hf Hf O O Hf O Hf Hf O Hf Hf Hf Hf O O Hf O Hf O O O O O O O O O O Hf O O O O Hf Hf Hf Hf O O O O Hf O Hf O O Hf O O Ga O Dy O O O Dy Ga O O O O Dy O O O Ga O Ga Dy", "tags": "01001111001000010100011011110001001000001110110010001011111100011010110121211222221112211222122211121112112111222212111121112122211212222221211111111111111111111111", "positions_angstrom": [[7.958, 3.794, 7.663], [6.314, 8.749, 10.068], [5.118, 6.359, 5.363], [9.864, 5.05, 6.112], [3.161, 9.094, 9.635], [0.963, 2.908, 9.938], [4.401, 3.909, 10.278], [8.965, 3.27, 16.136], [9.252, 0.925, 7.814], [0.346, 1.408, 5.682], [4.203, 2.637, 11.26], [6.62, 9.999, 7.677], [1.799, 3.466, 8.626], [5.679, 4.941, 7.452], [5.818, 0.955, 5.504], [0.637, 7.456, 11.843], [1.825, 1.175, 6.359], [6.984, 9.772, 11.159], [1.164, 7.209, 6.57], [4.845, 2.131, 6.055], [5.746, 4.946, 5.819], [5.951, 3.77, 9.694], [7.026, 2.932, 12.112], [1.703, 10.051, 6.365], [0.346, 1.68, 10.826], [5.711, 0.08, 11.922], [8.55, 6.07, 11.696], [8.922, 4.573, 11.19], [5.318, 7.782, 7.693], [0.31, 5.913, 7.144], [3.46, 8.271, 6.018], [1.367, 6.751, 15.385], [8.858, 8.914, 8.844], [5.643, 9.071, 8.626], [3.722, 7.647, 10.136], [2.117, 8.838, 8.443], [7.311, 4.863, 5.354], [4.976, 3.59, 5.303], [1.847, 2.175, 7.647], [2.095, 8.552, 6.845], [9.47, 7.533, 9.394], [2.073, 6.706, 11.97], [9.505, 2.122, 11.587], [9.296, 1.217, 6.185], [0.326, 7.705, 10.272], [3.291, 3.872, 9.11], [4.357, 10.012, 8.944], [9.771, 6.56, 8.169], [8.34, 6.915, 10.343], [6.4, 3.652, 8.136], [5.002, 7.804, 6.093], [8.697, 2.614, 5.609], [8.931, 3.694, 13.672], [8.28, 0.032, 5.636], [10.43, 0.37, 9.945], [0.702, 8.922, 12.572], [4.231, 5.268, 11.146], [9.047, 0.016, 9.15], [7.883, 3.364, 14.925], [4.095, 5.427, 14.811], [6.719, 10.214, 6.04], [3.318, 1.574, 5.781], [5.481, 2.404, 7.565], [1.295, 1.134, 12.028], [1.808, 10.138, 12.326], [8.514, 4.124, 6.167], [2.627, 9.787, 10.969], [6.064, 8.851, 5.415], [8.58, 3.305, 12.113], [7.802, 0.35, 10.19], [1.253, 4.799, 7.876], [3.64, 6.737, 11.481], [6.303, 2.451, 21.874], [7.233, 10.353, 17.941], [7.767, 2.449, 23.266], [0.369, 0.918, 20.089], [0.108, 8.999, 17.556], [1.049, 5.952, 21.877], [1.05, 9.456, 21.873], [1.052, 2.455, 21.883], [9.025, 9.465, 21.676], [3.814, 7.705, 23.632], [5.149, 0.666, 20.053], [7.278, 3.069, 19.212], [6.27, 7.538, 14.918], [6.62, 4.197, 23.696], [3.777, 9.466, 21.677], [10.199, 1.469, 16.09], [8.495, 0.371, 16.551], [3.812, 4.203, 23.643], [5.19, 7.7, 22.167], [7.772, 5.948, 23.265], [6.048, 10.015, 15.416], [1.375, 7.704, 23.685], [9.028, 2.452, 21.684], [5.184, 0.702, 22.166], [0.652, 5.876, 19.25], [6.851, 4.578, 15.079], [4.123, 1.971, 15.261], [10.434, 0.705, 22.168], [2.564, 9.696, 19.123], [5.833, 5.887, 13.972], [0.722, 9.514, 19.361], [6.625, 7.7, 23.692], [3.042, 6.193, 16.26], [2.572, 2.406, 16.328], [7.772, 9.453, 23.262], [1.622, 2.671, 19.562], [8.332, 0.497, 19.378], [3.258, 2.353, 18.382], [2.522, 5.952, 23.262], [6.299, 9.451, 21.877], [2.52, 2.453, 23.271], [9.06, 4.204, 23.639], [10.356, 4.014, 20.031], [1.368, 0.702, 23.695], [0.197, 2.428, 18.093], [2.245, 4.57, 19.768], [7.598, 8.293, 17.496], [4.974, 4.273, 19.957], [9.059, 0.701, 23.641], [3.769, 8.202, 15.833], [7.147, 1.945, 14.66], [3.917, 5.938, 19.505], [6.617, 0.702, 23.691], [4.57, 7.291, 12.69], [3.81, 0.705, 23.639], [1.371, 4.206, 23.697], [10.437, 7.704, 22.164], [5.358, 2.44, 19.175], [5.59, 7.945, 16.823], [10.436, 4.201, 22.171], [4.756, 7.694, 20.067], [9.027, 5.954, 21.68], [9.064, 7.706, 23.633], [3.779, 5.949, 21.68], [2.521, 9.456, 23.261], [3.777, 2.457, 21.685], [5.184, 4.198, 22.171], [4.801, 6.292, 17.613], [6.301, 5.948, 21.88], [9.012, 2.365, 19.535], [0.188, 7.666, 20.032], [9.476, 8.022, 15.283], [9.324, 7.714, 17.069], [10.199, 0.132, 14.611], [0.171, 4.854, 15.662], [0.929, 2.843, 15.177], [7.781, 9.183, 12.4], [2.121, 4.434, 16.732], [4.662, 9.106, 13.932], [5.747, 1.342, 15.67], [1.552, 0.666, 16.498], [9.909, 6.614, 12.48], [2.31, 6.663, 18.407], [2.679, 9.972, 13.675], [1.117, 9.069, 15.37], [7.237, 6.026, 12.57], [6.025, 1.534, 17.483], [5.335, 9.437, 18.09], [4.271, 9.482, 19.663], [9.992, 6.025, 17.599], [5.704, 1.855, 11.74], [8.264, 9.609, 14.52]]}, "structure_after_r2SCAN": {"cell_angstrom": [10.5, 10.5, 29.0], "elements": "O O O O Si O Si O O O O O Si O O Si Si Si O Si Si O O O Si O Si O O Si O O O Si O O O O O Si Si O O Si O O O O O Si Si O O O O O O Si Si O Si O O O Si Si O O Si O O Si O Hf Hf O O O O O O O O O O O O Hf O O Hf Hf O O O Hf Hf O O Hf O Hf Hf O Hf Hf Hf Hf O O Hf O Hf O O O O O O O O O O Hf O O O O Hf Hf Hf Hf O O O O Hf O Hf O O Hf O O Ga O Dy O O O Dy Ga O O O O Dy O O O Ga O Ga Dy", "tags": "01001111001000010100011011110001001000001110110010001011111100011010110121211222221112211222122211121112112111222212111121112122211212222221211111111111111111111111", "positions_angstrom": [[7.958, 3.794, 7.663], [6.328, 8.773, 10.065], [5.118, 6.359, 5.363], [9.864, 5.05, 6.112], [3.176, 9.077, 9.621], [0.945, 2.915, 9.916], [4.404, 3.915, 10.287], [9.119, 3.408, 16.071], [9.252, 0.925, 7.814], [0.346, 1.408, 5.682], [4.235, 2.652, 11.281], [6.62, 9.999, 7.677], [1.799, 3.466, 8.626], [5.679, 4.941, 7.452], [5.818, 0.955, 5.504], [0.696, 7.486, 11.836], [1.825, 1.175, 6.359], [7.017, 9.806, 11.13], [1.164, 7.209, 6.57], [4.845, 2.131, 6.055], [5.746, 4.946, 5.819], [5.947, 3.768, 9.686], [7.096, 2.984, 12.036], [1.703, 10.051, 6.365], [0.365, 1.678, 10.808], [5.759, 0.128, 11.898], [8.64, 6.057, 11.664], [9.03, 4.578, 11.118], [5.318, 7.782, 7.693], [0.31, 5.913, 7.144], [3.46, 8.271, 6.018], [1.534, 6.893, 15.283], [8.858, 8.914, 8.844], [5.643, 9.071, 8.626], [3.76, 7.634, 10.09], [2.117, 8.838, 8.443], [7.311, 4.863, 5.354], [4.976, 3.59, 5.303], [1.847, 2.175, 7.647], [2.095, 8.552, 6.845], [9.502, 7.548, 9.392], [2.138, 6.749, 11.951], [9.54, 2.107, 11.6], [9.296, 1.217, 6.185], [0.359, 7.736, 10.266], [3.285, 3.867, 9.126], [4.357, 10.012, 8.944], [9.771, 6.56, 8.169], [8.383, 6.931, 10.345], [6.4, 3.652, 8.136], [5.002, 7.804, 6.093], [8.697, 2.614, 5.609], [9.02, 3.796, 13.602], [8.28, 0.032, 5.636], [10.444, 0.36, 9.939], [0.763, 8.95, 12.573], [4.254, 5.279, 11.143], [9.06, 0.016, 9.144], [8.01, 3.507, 14.889], [4.229, 5.507, 14.738], [6.719, 10.214, 6.04], [3.318, 1.574, 5.781], [5.481, 2.404, 7.565], [1.361, 1.158, 11.974], [1.862, 10.168, 12.302], [8.514, 4.124, 6.167], [2.659, 9.768, 10.954], [6.064, 8.851, 5.415], [8.653, 3.34, 12.074], [7.807, 0.387, 10.149], [1.253, 4.799, 7.876], [3.705, 6.765, 11.467], [6.544, 2.72, 21.735], [7.426, 10.578, 17.855], [8.009, 2.718, 23.128], [0.618, 1.188, 19.954], [0.278, 9.188, 17.445], [1.291, 6.22, 21.738], [1.291, 9.725, 21.735], [1.294, 2.723, 21.745], [9.267, 9.733, 21.537], [4.055, 7.974, 23.494], [5.406, 0.913, 19.91], [7.494, 3.302, 19.045], [6.42, 7.689, 14.821], [6.861, 4.466, 23.557], [4.018, 9.734, 21.538], [10.368, 1.615, 15.962], [8.632, 0.536, 16.411], [4.053, 4.472, 23.504], [5.431, 7.968, 22.028], [8.014, 6.217, 23.126], [6.184, 10.156, 15.289], [1.616, 7.973, 23.547], [9.269, 2.721, 21.546], [5.425, 0.97, 22.027], [0.874, 6.126, 19.161], [7.004, 4.736, 15.079], [4.244, 2.091, 15.143], [10.675, 0.973, 22.03], [2.767, 9.929, 19.008], [5.963, 6.007, 13.95], [0.923, 9.779, 19.225], [6.866, 7.968, 23.553], [3.206, 6.359, 16.166], [2.722, 2.566, 16.23], [8.014, 9.722, 23.124], [1.839, 2.93, 19.432], [8.611, 0.752, 19.212], [3.472, 2.587, 18.259], [2.763, 6.22, 23.124], [6.541, 9.72, 21.738], [2.762, 2.722, 23.132], [9.301, 4.472, 23.501], [10.582, 4.271, 19.893], [1.609, 0.97, 23.556], [0.423, 2.688, 17.945], [2.479, 4.819, 19.662], [7.77, 8.513, 17.399], [5.208, 4.529, 19.821], [9.3, 0.97, 23.502], [3.925, 8.358, 15.734], [7.263, 2.108, 14.583], [4.143, 6.18, 19.381], [6.858, 0.97, 23.553], [4.663, 7.362, 12.63], [4.051, 0.973, 23.5], [1.613, 4.474, 23.559], [10.678, 7.973, 22.025], [5.564, 2.694, 19.036], [5.757, 8.159, 16.72], [10.677, 4.47, 22.033], [4.987, 7.948, 19.926], [9.268, 6.223, 21.541], [9.305, 7.974, 23.494], [4.021, 6.218, 21.541], [2.762, 9.725, 23.122], [4.018, 2.725, 21.546], [5.426, 4.467, 22.032], [5.0, 6.484, 17.488], [6.542, 6.216, 21.742], [9.233, 2.64, 19.383], [0.43, 7.932, 19.909], [9.64, 8.15, 15.208], [9.484, 7.893, 16.999], [10.354, 0.255, 14.509], [0.332, 5.008, 15.624], [1.083, 3.001, 15.076], [7.849, 9.241, 12.354], [2.274, 4.605, 16.645], [4.797, 9.227, 13.825], [5.871, 1.474, 15.57], [1.697, 0.825, 16.427], [9.984, 6.613, 12.463], [2.517, 6.879, 18.272], [2.776, 10.045, 13.619], [1.274, 9.192, 15.306], [7.317, 5.984, 12.515], [6.208, 1.742, 17.36], [5.516, 9.677, 17.955], [4.484, 9.732, 19.534], [10.176, 6.224, 17.532], [5.766, 1.911, 11.73], [8.408, 9.717, 14.454]]}, "notes_on_the_results": {"known_limit": "Where our DFT code holds a lanthanide's 4f shell in the core, it uses pslibrary's PAW files with an added f projector. That projector was set by agreement with VASP, so a repeat in VASP isn't wholly independent. "}, "run_times": ["melt and quench of 2 cells with the learned potential PET-MAD, 64 runs (164 atoms): 2,379 to 7,115 s each on 4 vCPUs (AMD EPYC, Intel Xeon).", "r²SCAN relaxation in our DFT code, 128 runs (164 atoms): 133 to 1,207 s each on 16 vCPUs (AMD EPYC, Intel Xeon).", "HSE06 single point in our DFT code, 4 runs (164 atoms): 446 to 975 s each on 16 vCPUs (AMD EPYC, Intel Xeon)."]}